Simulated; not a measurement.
{"formula": "Hf2Ta3Ge4", "space_group": "P2_1/c", "property": "orbital make-up of the electronic states", "method": {"name": "r²SCAN, with Löwdin's projections of the states", "program": "our DFT code", "known_error": "In our tests on 61 crystals, our DFT code and VASP agreed within 0.05 eV on a centre and 1 point on a share nine times in ten, but another choice of orbitals often changes a share by 10 to 60% of itself, and typically moves a centre by 0.1 eV, or by 0.3 for an early metal's d and 0.7 for a metal's p."}, "notes": ["Our DFT code projects the states on free atoms' orbitals, made orthogonal by Löwdin's method, and our own script averages over energy, so counts and shares are approximate.", "A shell's centre is the mean energy of the middle 80% of its filled states, over all its element's atoms, and its marks are the means around their 10% and 90% points. Its count includes its share of the bonds, so a formally empty shell has one too.", "Energies are from the Fermi level, and states are counted down to −17 eV. A shell may have gaps between its marks, so its centre is a mean and needn't be a level. Weight in a distant band can pull a mark far out, and the centre too.", "Densities of states are of both spins, and are converged to about 5%, except beside narrow peaks and in dips. Those at the Fermi level are averaged over about 0.1 eV, so beside a steep edge they take in its tail.", "The rest of the states lies in shells that aren't named, such as most elements' outer s, or in no orbital, as between the atoms. Most metals' empty p shells aren't projected on, so their neighbours' counts and shares take in part of that weight.", "These states are calculated without spin–orbit coupling, which would split Hf 5d and Ta 5d."], "structure": {"cell": {"a": 6.95, "b": 6.939, "c": 6.824, "beta": 110.16}, "sites": [["Hf", "4e", 0.3157, 0.1688, 0.4495], ["Ta", "2a", 0, 0, 0], ["Ta", "4e", 0.25, 0.6745, 0.2561], ["Ge", "4e", 0.0139, 0.1326, 0.6356], ["Ge", "4e", 0.4203, 0.5331, 0.6535]], "relaxed_in": "r²SCAN", "starting_structure": "a calculated one from the Alexandria database"}, "values": {"filled_shells": {"Hf 5d": {"electrons_per_atom": 3.1, "centre_eV": -3.02, "lower_mark_eV": -7.9, "upper_mark_eV": -0.9}, "Ta 5d": {"electrons_per_atom": 4.2, "centre_eV": -3.09, "lower_mark_eV": -7.2, "upper_mark_eV": -1.0}, "Ge 4s": {"electrons_per_atom": 1.2, "centre_eV": -10.22, "lower_mark_eV": -12.1, "upper_mark_eV": -6.7}, "Ge 4p": {"electrons_per_atom": 2.9, "centre_eV": -4.33, "lower_mark_eV": -7.4, "upper_mark_eV": -2.3}}, "states_at_the_fermi_level_per_eV_per_atom": 0.32, "mean_states_per_eV_per_atom_in_ranges_from_the_fermi_level": {"−1.5 to 0 eV": 0.32, "−0.3 to 0 eV": 0.3, "0 to 0.3 eV": 0.39, "0 to 1.5 eV": 0.6}, "shares_at_the_fermi_level_percent": {"Ta 5d": 51, "Hf 5d": 30, "Ge 4p": 12, "Ge 4s": 1, "the rest": 5}, "states_at_the_fermi_level_per_eV_per_atom_of_its_element": {"Hf 5d": 0.43, "Ta 5d": 0.5, "Ge 4s": 0.008, "Ge 4p": 0.09}}, "ground_state": {"method": "r²SCAN", "program": "our DFT code", "energy_above_hull_meV_per_atom": 0, "magnetic_order": "none"}, "notes_on_the_results": {"notes": ["Within 1.5 eV of the Fermi level the density of states, per eV and atom and averaged over about 0.1 eV, is highest (0.78) at the upper end of that range. Within 1.5 eV of the Fermi level it is lowest (0.11) at −0.45 eV."]}, "run_times": {"this_property": ["Our DFT code, r²SCAN single point with density of states (18 atoms, 180 k-points, 10×10×10 k-mesh for the density of states): 1.9 min on 16 vCPUs (Intel Xeon)."]}}